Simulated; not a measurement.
{"material": "ZrO2 with Si on 6.25% of the cation sites and uncompensated vacancies on 3.12% of the O sites, stress-free", "wanted": "its permittivity, stiffness and piezoelectric constants", "series": ["ZrO2 with 2 Si on cation sites and n uncompensated anion vacancies, in a cell of 32 formula units, stress-free: the number n changes", "Fluorite oxides with 2 Si on cation sites and 2 uncompensated anion vacancies, in a cell of 32 formula units, stress-free: the host changes", "ZrO2 with n Si on cation sites and 2 uncompensated anion vacancies, in a cell of 32 formula units, stress-free: the number n changes", "ZrO2 with 2 X on cation sites and 2 uncompensated anion vacancies, in a cell of 32 formula units, stress-free: the element X changes"], "method": "Plane-wave PAW DFT in our DFT code, at 0 K, in a neutral periodic cell of 32 formula units, Zr30Si2O62, with a smooth cutoff centred at 570 eV (510 in HSE06). Structures were searched with the learned potential PET-MAD, and relaxed on the forces of r²SCAN+rVV10. The cations are in one fixed quasi-random arrangement. Vacancies and guest anions are on the lowest sites that a search of each stress-free phase found. The search for the tetragonal phase leans against forms in which Hf and Zr lose their eighth bond, so such a form can lie lower. The cell's edges are relaxed and its angles held, but for the monoclinic one. Values in r²SCAN, PBEsol, LDA and HSE06 are each relaxed again in that functional, on its own lattice. Gaps are between the last filled and the first empty level on four k-points that include Γ, after a search for lower electronic states. Optical permittivities and Born charges are by perturbation theory, on k-points that our DFT code refines. The ions' harmonic response, the stiffness and the Berry phases are by finite differences on the k-point (¼, ¼, ¼), and in HSE06 on those four points.", "definitions": "Permittivities are relative and at fixed strain, stiffnesses are at fixed field, and piezoelectric constants are the proper ones. All are those of one domain, with no part from moving walls, hopping defects or a change of phase. Axes 1, 2 and 3 are x, y and z, which lie along or near each cell's a, b and c. In the polar phase a is the long axis, and c points along the polarisation as counted from the fluorite structure. The tetragonal phase has a cell like the fluorite's, and its fourfold axis is that of its largest shift, which is usually a. d33f is along c, with the plane across it clamped. A mean is a third of the trace. The effective polar frequency is that at which one vibration with all the Born charges' strength would give the ions' part of the permittivity. The shifts are means along axis 3, for a field or a strain along it, and linearity is tested only there. Coordinations are Hoppe's effective ones.", "known_errors": ["Mean errors of r²SCAN+rVV10 against measurements at room temperature, with marks that were set beforehand: monoclinic and polar fluorites' static permittivity, 17% on 4 values (mark 25%); bulk yttria-stabilised zirconia's static permittivity, 21% on 4 values (mark 20%) and 44% on 1 change with doping, which misses; doped tetragonal and cubic films' static permittivity, 41% on 6 values (mark 25%), which misses; yttria-stabilised zirconia's optical permittivity, 9% on 1 value (mark 10%).", "For HfO2 and its alloys alone, the sizes were off by these amounts: static permittivity −31 to +145% (8 values).", "For ZrO2 and its alloys alone, the sizes were off by these amounts: static permittivity −11 to +27% (6 values); optical permittivity +9% (1 value).", "Laboratories differ by up to about half on these permittivities. Stiffnesses, piezoelectric constants, strained films and uncompensated vacancies weren't checked against measurements.", "Against denser k-meshes, in one or two doped cells, the semilocal permittivities, stiffnesses and e33 moved by 0.2% at most, and the shears' e by under 2%, but the one k-point splits tetragonal HfO2's two equal principal values by up to 6%.", "In 16 polar cells VASP, along our DFT code's patterns of shifts, differed on average by 2.9% in the ions' part of ε33, 3.7% in e33 and 0.6% in C33.", "In 3 doped hafnias, the standard deviation between two or three quasi-random arrangements was 0 to 2% in the monoclinic phase's mean static permittivity, 1 to 5% in the polar one's, 18 to 39% in the tetragonal one's and 7 to 43% in e33.", "In 5 doped zirconias, the standard deviation between two or three quasi-random arrangements was 0 to 1% in the monoclinic phase's mean static permittivity, 1 to 10% in the polar one's, 2 to 7% in the tetragonal one's and 3 to 32% in e33."], "phases": {"polar orthorhombic (Pca2₁)": {"mean_static_permittivity": {"r²SCAN+rVV10": 25.4, "r²SCAN": 26.1, "PBEsol": 26.7, "LDA": 25.1, "HSE06": 25.1}, "static_permittivity_11_22_33": {"r²SCAN+rVV10": [20.1, 26.9, 29.1], "r²SCAN": [20.5, 27.9, 29.8], "PBEsol": [21.4, 28.6, 30.0], "LDA": [20.4, 26.6, 28.5], "HSE06": [19.9, 26.7, 28.7]}, "mean_optical_permittivity": {"r²SCAN+rVV10": 5.3, "r²SCAN": 5.27, "PBEsol": 5.87, "LDA": 5.9, "HSE06": 4.87}, "e33_C_per_m2": {"r²SCAN+rVV10": -1.32, "r²SCAN": -1.22, "PBEsol": -1.26, "LDA": -1.4, "HSE06": -1.21}, "e31_C_per_m2": {"r²SCAN+rVV10": -1.13, "r²SCAN": -1.33, "PBEsol": -1.06, "LDA": -0.77, "HSE06": -1.44}, "e32_C_per_m2": {"r²SCAN+rVV10": -1.15, "r²SCAN": -1.13, "PBEsol": -1.09, "LDA": -1.07, "HSE06": -1.12}, "e15_C_per_m2": {"r²SCAN+rVV10": -0.11, "r²SCAN": -0.16, "PBEsol": -0.12, "LDA": -0.02, "HSE06": -0.21}, "e24_C_per_m2": {"r²SCAN+rVV10": 0.73, "r²SCAN": 0.71, "PBEsol": 0.77, "LDA": 0.81, "HSE06": 0.61}, "d33_pm_per_V": {"r²SCAN+rVV10": -2.4, "r²SCAN": -2.0, "PBEsol": -2.4, "LDA": -3.0, "HSE06": -2.0}, "d31_pm_per_V": {"r²SCAN+rVV10": -2.5, "r²SCAN": -3.7, "PBEsol": -2.4, "LDA": -0.8, "HSE06": -4.4}, "d32_pm_per_V": {"r²SCAN": -1.5, "HSE06": -1.3}, "d15_pm_per_V": {"r²SCAN+rVV10": -1.9, "r²SCAN": -3.4, "PBEsol": -2.3, "LDA": -0.2, "HSE06": -4.7}, "d24_pm_per_V": {"r²SCAN+rVV10": 9.4, "r²SCAN": 9.4, "PBEsol": 10.6, "LDA": 10.5, "HSE06": 7.8}, "d33f_pm_per_V": {"r²SCAN+rVV10": -3.73, "r²SCAN": -3.51, "PBEsol": -3.72, "LDA": -3.94, "HSE06": -3.45}, "C11_C22_C33_GPa": {"r²SCAN+rVV10": [329, 372, 375], "r²SCAN": [309, 368, 373], "PBEsol": [320, 358, 360], "LDA": [354, 377, 377], "HSE06": [303, 378, 382]}, "C23_C13_C12_GPa": {"r²SCAN+rVV10": [132, 109, 129], "r²SCAN": [129, 100, 120], "PBEsol": [129, 109, 127], "LDA": [139, 127, 144], "HSE06": [130, 93, 117]}, "C44_C55_C66_GPa": {"r²SCAN+rVV10": [78, 56, 93], "r²SCAN": [76, 49, 88], "PBEsol": [73, 53, 90], "LDA": [77, 61, 98], "HSE06": [78, 46, 89]}, "Hill_bulk_and_shear_moduli_GPa": {"r²SCAN+rVV10": [200, 88], "r²SCAN": [192, 84], "PBEsol": [195, 84], "LDA": [213, 91], "HSE06": [190, 85]}, "gap_eV": {"r²SCAN+rVV10": 1.39, "r²SCAN": 1.41, "PBEsol": 1.06, "LDA": 0.99, "HSE06": 2.11}, "lattice_constants_A": {"r²SCAN+rVV10": [5.266, 5.04, 5.05], "r²SCAN": [5.283, 5.051, 5.062], "PBEsol": [5.25, 5.03, 5.038], "LDA": [5.2, 4.995, 5.0], "HSE06": [5.269, 5.036, 5.048]}, "what_explains_them_in_r²SCAN+rVV10": {"volume_per_cation_site_A3": 33.51, "density_g_per_cm3": 5.862, "by_element": {"Si": {"coordination": 4.4, "bond_A": 1.741, "bader_charge_e": 2.7, "mean_born_charge_e": 3.59, "shift_against_O_pm_per_MV_per_cm": 0.36, "shift_against_O_pm_per_percent_of_strain": -0.21}, "Zr": {"coordination": 6.4, "bond_A": 2.137, "bader_charge_e": 2.64, "mean_born_charge_e": 5.26, "shift_against_O_pm_per_MV_per_cm": 1.01, "shift_against_O_pm_per_percent_of_strain": -1.0}, "O": {"coordination": 3.1, "bond_A": 2.093, "bader_charge_e": -1.36, "mean_born_charge_e": -2.66}}, "largest_shear_stress_that_the_held_shape_leaves_GPa": 1.0, "anions'_mean_polar_shift_A": 0.234, "vacancies'_and_guest_anions'_sites": [{"what": "anion vacancy", "bonded_sites": ["Si", "Zr", "Zr"], "nearest_dopant_A": 2.1, "nearest_vacancy_A": 4.2}, {"what": "anion vacancy", "bonded_sites": ["Si", "Zr", "Zr", "Zr"], "nearest_dopant_A": 2.2, "nearest_vacancy_A": 4.2}], "effective_polar_frequency_per_cm": 304, "ions'_part_of_the_permittivity_33": {"linear": 23.7, "between fields of ±1 MV/cm": 23.8}, "with_the_ions_clamped": {"e33_C_per_m2": 0.56, "C33_GPa": 433}, "ions'_part_of_e33_C_per_m2": {"linear": -1.88, "between strains of ±0.5%": -1.88}}}, "tetragonal (P4₂/nmc)": {"mean_static_permittivity": {"r²SCAN+rVV10": 39.2, "r²SCAN": 45.4, "PBEsol": 41.4, "LDA": 34.4, "HSE06": 53.2}, "static_permittivity's_principal_values": {"r²SCAN+rVV10": [24.1, 42.6, 50.8], "r²SCAN": [23.4, 48.5, 64.2], "PBEsol": [29.0, 42.1, 53.2], "LDA": [28.4, 33.0, 42.0], "HSE06": [27.3, 42.5, 89.7]}, "mean_optical_permittivity": {"r²SCAN+rVV10": 5.38, "r²SCAN": 5.35, "PBEsol": 5.96, "LDA": 5.99, "HSE06": 4.97}, "Hill_bulk_and_shear_moduli_GPa": {"r²SCAN+rVV10": [184, 53]}, "gap_eV": {"r²SCAN": 1.36, "PBEsol": 1.0, "LDA": 0.95, "HSE06": 2.0}, "lattice_constants_A": {"r²SCAN+rVV10": [5.17, 5.058, 5.067], "r²SCAN": [5.202, 5.069, 5.072], "PBEsol": [5.136, 5.049, 5.062], "LDA": [5.056, 5.012, 5.043], "HSE06": [5.171, 5.055, 5.062]}, "share_of_Hf_and_Zr_with_eight_bonds_of_those_that_vacancies_allow": {"r²SCAN+rVV10": 0.93, "r²SCAN": 0.93, "PBEsol": 0.93, "LDA": 0.98, "HSE06": 0.89}, "what_explains_them_in_r²SCAN+rVV10": {"volume_per_cation_site_A3": 33.13, "density_g_per_cm3": 5.929, "by_element": {"Si": {"coordination": 4.0, "bond_A": 1.673, "bader_charge_e": 3.3, "mean_born_charge_e": 3.69, "shift_against_O_pm_per_MV_per_cm": 0.03}, "Zr": {"coordination": 6.4, "bond_A": 2.146, "bader_charge_e": 2.62, "mean_born_charge_e": 5.3, "shift_against_O_pm_per_MV_per_cm": 1.59}, "O": {"coordination": 3.0, "bond_A": 2.081, "bader_charge_e": -1.37, "mean_born_charge_e": -2.69}}, "largest_shear_stress_that_the_held_shape_leaves_GPa": 1.0, "anions'_mean_tetragonal_shift_along_a_b_c_A": [0.28, 0.01, 0.12], "vacancies'_and_guest_anions'_sites": [{"what": "anion vacancy", "bonded_sites": ["Si", "Zr", "Zr", "Zr"], "nearest_dopant_A": 2.4, "nearest_vacancy_A": 4.4}, {"what": "anion vacancy", "bonded_sites": ["Zr", "Zr", "Zr", "Zr"], "nearest_dopant_A": 4.1, "nearest_vacancy_A": 4.4}], "effective_polar_frequency_per_cm": 236, "ions'_part_of_the_permittivity_33": {"linear": 37.5, "between fields of ±1 MV/cm": 37.6}}}, "monoclinic (P2₁/c)": {"mean_static_permittivity": {"r²SCAN+rVV10": 20.0, "r²SCAN": 20.5, "PBEsol": 20.9, "LDA": 19.8, "HSE06": 19.8}, "static_permittivity's_principal_values": {"r²SCAN+rVV10": [16.3, 19.7, 24.0], "r²SCAN": [16.7, 20.1, 24.7], "PBEsol": [17.2, 20.5, 25.0], "LDA": [16.5, 19.4, 23.6], "HSE06": [16.3, 19.4, 23.6]}, "mean_optical_permittivity": {"r²SCAN+rVV10": 5.2, "r²SCAN": 5.19, "PBEsol": 5.7, "LDA": 5.7, "HSE06": 4.8}, "Hill_bulk_and_shear_moduli_GPa": {"r²SCAN+rVV10": [196, 84]}, "gap_eV": {"r²SCAN+rVV10": 1.31, "r²SCAN": 1.29, "PBEsol": 1.06, "LDA": 1.02, "HSE06": 1.84}, "lattice_constants_A": {"r²SCAN+rVV10": [5.355, 5.169, 5.147], "r²SCAN": [5.37, 5.185, 5.157], "PBEsol": [5.335, 5.156, 5.146], "LDA": [5.288, 5.113, 5.112], "HSE06": [5.353, 5.176, 5.137]}, "what_explains_them_in_r²SCAN+rVV10": {"angles_deg": [90.0, 90.0, 100.0], "volume_per_cation_site_A3": 35.08, "density_g_per_cm3": 5.599, "by_element": {"Si": {"coordination": 3.0, "bond_A": 1.703, "bader_charge_e": 2.14, "mean_born_charge_e": 2.99, "shift_against_O_pm_per_MV_per_cm": 0.29}, "Zr": {"coordination": 6.4, "bond_A": 2.131, "bader_charge_e": 2.66, "mean_born_charge_e": 5.31, "shift_against_O_pm_per_MV_per_cm": 0.56}, "O": {"coordination": 3.1, "bond_A": 2.094, "bader_charge_e": -1.36, "mean_born_charge_e": -2.67}}, "largest_shear_stress_that_the_held_shape_leaves_GPa": 0.5, "vacancies'_and_guest_anions'_sites": [{"what": "anion vacancy", "bonded_sites": ["Si", "Zr", "Zr"], "nearest_dopant_A": 2.1, "nearest_vacancy_A": 3.0}, {"what": "anion vacancy", "bonded_sites": ["Si", "Zr", "Zr", "Zr"], "nearest_dopant_A": 2.1, "nearest_vacancy_A": 3.0}], "effective_polar_frequency_per_cm": 352, "ions'_part_of_the_permittivity_33": {"linear": 14.6, "between fields of ±1 MV/cm": 14.6}}}}, "changes": {"from": "ZrO2 with Si on 6.25% of the cation sites, stress-free", "the polar phase's mean static permittivity": {"r²SCAN+rVV10": -1.4, "PBEsol": -1.2, "LDA": -1.3, "methods_agree_on_the_sign": "yes", "note": "In at least one method the other case's polar cell is far from its pure phase."}, "the polar phase's e33, in C/m²": {"r²SCAN+rVV10": 0.31, "PBEsol": 0.32, "LDA": 0.25, "methods_agree_on_the_sign": "yes", "note": "In at least one method the other case's polar cell is far from its pure phase."}, "the polar phase's d33 with its plane clamped, in pm/V": {"r²SCAN+rVV10": 0.83, "PBEsol": 0.81, "LDA": 0.45, "methods_agree_on_the_sign": "yes", "note": "In at least one method the other case's polar cell is far from its pure phase."}, "the tetragonal phase's mean static permittivity": {"r²SCAN+rVV10": -2.3, "PBEsol": -3.7, "LDA": 0.3, "methods_agree_on_the_sign": "no", "note": "In at least one method the other case's tetragonal cell is far from its pure phase."}, "the monoclinic phase's mean static permittivity": {"r²SCAN+rVV10": 1.3, "r²SCAN": 1.4, "PBEsol": 1.4, "LDA": 1.3, "HSE06": 1.4, "methods_agree_on_the_sign": "yes"}}, "r²SCAN+rVV10_structure_of_the_polar_phase": {"cell_A": [[10.532, 0.0, 0.0], [0.0, 10.08, 0.0], [0.0, 0.0, 10.1]], "fractional_positions": {"Si": "0.9282 0.0625 0.0355; 0.7838 0.5063 0.7376", "Zr": "0.9865 0.9880 0.4901; 0.0181 0.7642 0.7536; 0.0145 0.7632 0.2329; 0.9772 0.4915 0.9890; 0.9913 0.4953 0.5058; 0.0125 0.2328 0.7349; 0.0162 0.2620 0.2569; 0.7646 0.9852 0.7544; 0.7569 0.0047 0.2439; 0.7357 0.7405 0.9823; 0.7400 0.7576 0.4941; 0.7730 0.4916 0.2579; 0.7277 0.2624 0.9979; 0.7389 0.2685 0.5249; 0.4968 0.9889 0.9989; 0.4894 0.9925 0.5027; 0.5152 0.7441 0.7457; 0.5212 0.7534 0.2456; 0.4834 0.4790 0.0028; 0.4850 0.4956 0.5038; 0.5110 0.2559 0.7627; 0.5225 0.2596 0.2624; 0.2677 0.9796 0.7553; 0.2701 0.9900 0.2466; 0.2386 0.7534 0.9962; 0.2351 0.7576 0.4943; 0.2612 0.4854 0.7479; 0.2652 0.4891 0.2483; 0.2269 0.2468 0.9977; 0.2454 0.2530 0.4979", "O": "0.8588 0.8435 0.8599; 0.8868 0.8619 0.6146; 0.8606 0.8599 0.3587; 0.9150 0.9138 0.1083; 0.9226 0.5887 0.8108; 0.8126 0.5913 0.5861; 0.9316 0.5988 0.3354; 0.8294 0.6099 0.0931; 0.8041 0.4027 0.8775; 0.8894 0.3769 0.6476; 0.8705 0.3573 0.3865; 0.8859 0.3595 0.1237; 0.9211 0.0982 0.8722; 0.8458 0.1177 0.6157; 0.9261 0.0985 0.3287; 0.6146 0.8786 0.8676; 0.6423 0.8948 0.6196; 0.6138 0.8949 0.3680; 0.6569 0.8780 0.1159; 0.6848 0.6265 0.8105; 0.5672 0.6650 0.5621; 0.6829 0.6545 0.3230; 0.5686 0.6512 0.0633; 0.6537 0.4057 0.6637; 0.6220 0.3962 0.3912; 0.6347 0.3960 0.1285; 0.6730 0.1467 0.8395; 0.5805 0.1599 0.5844; 0.6867 0.1611 0.3474; 0.5947 0.1325 0.1077; 0.3734 0.8438 0.8739; 0.3887 0.8532 0.6243; 0.3668 0.8570 0.3732; 0.4036 0.8610 0.1229; 0.4355 0.5764 0.8164; 0.3164 0.5909 0.5736; 0.4327 0.5907 0.3220; 0.3177 0.5833 0.0712; 0.3520 0.3511 0.8758; 0.3925 0.3556 0.6248; 0.3700 0.3594 0.3762; 0.3883 0.3444 0.1273; 0.4307 0.0868 0.8297; 0.3249 0.0900 0.5772; 0.4326 0.0977 0.3320; 0.3227 0.0876 0.0686; 0.1274 0.8831 0.8708; 0.1366 0.8936 0.6206; 0.1129 0.8922 0.3710; 0.1614 0.8677 0.1358; 0.1732 0.6405 0.8274; 0.0703 0.6590 0.5768; 0.1790 0.6552 0.3208; 0.0649 0.6529 0.0658; 0.0881 0.3707 0.8724; 0.1390 0.3820 0.6240; 0.1188 0.3950 0.3761; 0.1355 0.3847 0.1218; 0.1780 0.1493 0.8164; 0.0763 0.1532 0.5622; 0.1844 0.1588 0.3183; 0.0589 0.1404 0.0818"}}, "run_times": ["one phase's search with PET-MAD, and its r²SCAN+rVV10 relaxations in our DFT code, 6 runs (96 atoms): 314 to 563 s each on 4 vCPUs (AMD EPYC).", "r²SCAN+rVV10 single points in our DFT code with a vacancy on each distinct site, and relaxations with steps from PET-MAD, 6 runs (94 to 95 atoms): 1,182 to 2,380 s each on 8 vCPUs (AMD EPYC).", "r²SCAN+rVV10 relaxations and responses to fields and strains, for 3 phases, in our DFT code (94 atoms): 227 s on one H200.", "the phases relaxed again in r²SCAN, in our DFT code, with steps from PET-MAD (94 atoms): 477 s on 8 vCPUs (AMD EPYC).", "r²SCAN relaxations and responses to fields and strains, for 3 phases, in our DFT code (94 atoms): 110 s on one H200.", "the phases relaxed again in PBEsol, in our DFT code, with steps from PET-MAD (94 atoms): 312 s on 8 vCPUs (AMD EPYC).", "PBEsol relaxations and responses to fields and strains, for 3 phases, in our DFT code (94 atoms): 99 s on one H200.", "the phases relaxed again in LDA, in our DFT code, with steps from PET-MAD (94 atoms): 296 s on 8 vCPUs (AMD EPYC).", "LDA relaxations and responses to fields and strains, for 3 phases, in our DFT code (94 atoms): 87 s on one H200.", "HSE06 relaxations and responses to fields and strains, for 3 phases, in our DFT code (94 atoms): 454 s on one H200."]}